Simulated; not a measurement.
{"material": "amorphous Ga₀.₅Y₀.₅O₁.₂₉N₀.₁₄ on GaN", "family": "amorphous insulators on GaN and silicon carbide", "design": {"channel": "GaN", "host": "Ga", "guest": "Y", "share": 0.5, "nitrogen": 0.1}, "what": "one periodic stack of amorphous Ga₀.₅Y₀.₅O₁.₂₉N₀.₁₄ and GaN(0001), with two interfaces", "formula": "Ga144Y24H18N128O69", "method": "Quenched from the melt with the learned potential PET-MAD, and partly relaxed in r²SCAN with the channel's inner planes held. The barriers use this stack's line-up, HSE06 edges for the channel, and dielectric-dependent PBE0 edges for the vibrating glass. The channel is two mirrored halves, whose backs are capped with hydrogen and face each other across a gap.", "check_against_measurements": {"summary": "Barriers for holes were compared with 18 photoemission values from three groups, mostly of simple oxides on GaN. A change of insulator within one group's values was 0.63 eV off, against 1.03 eV for predicting no change, but among the metal oxides alone it was hardly better than predicting no change. Barriers for electrons failed the same check (1.6 eV off, no better than no change), and oxynitrides, the interface's own dipole and the other properties are unchecked.", "properties": {"barrier for holes": {"bar": "missed, with an error in a change of 0.63 eV, where 0.5 was allowed and predicting no change gives 1.03", "least_change_taken_as_resolved": "0.65 eV"}}, "failed": {"barrier for electrons": "an error in a change of 1.63 eV, against a bar of 0.50 and 1.60 for predicting no change"}}, "known_limit": "Against 12 measured cases on GaN and SiC, ten of this method's conduction edges were within about 0.8 eV, as often high as low. MgO's was about 3 eV too low, and that of an oxide of Al and Ti 1.5 eV too high. So a change in the barrier for electrons between insulators was no better than predicting none.", "caveats": ["By our own rule, a cell is partly crystallised if its cations' strongest Bragg peak is over half a perfect crystal's. Glassy ones have 0.15 to 0.4 of it, and some lie between.", "The hybrid's gaps of these glasses can miss those of real films by about 2 eV either way. Silica's is 9.9 eV against a measured 8.9 (Afanas'ev and Stesmans, 2000), and MgO's barriers on GaN are 2.3 eV for holes and 0.1 for electrons, against a measured 1.2 and 2.8 (Supardan and colleagues, 2019)."], "against_photoemission": "This very pair wasn't compared. In the check's Ga₂O₃ on GaN, the insulator's conduction edge over the channel's valence edge is 0.38 eV below one group's measured value, and the barrier for holes is within 0.1 eV of one group's measured value. Nitrogen moves the valence edge, and this design may miss by another amount.", "quench_ps": 13.8, "partly_crystallised": false, "strongest_bragg_peak_of_the_cations": 0.368, "barriers_ev": {"electrons": 0.729, "holes": 0.867}, "r2scan_gap_at_one_k_point_ev": 1.91, "largest_force_left_ev_angstrom": 0.099, "structure_from_learned_potential": {"lattice_angstrom": [[9.567, 5.524, 0.0], [-9.567, 5.524, 0.0], [0.0, 0.0, 47.559]], "sites_fractional": [["Ga", 0.9992, 0.4994, 0.5927], ["Ga", 0.1652, 0.8367, 0.592], ["Ga", 0.0001, 0.0023, 0.5909], ["Ga", 0.1681, 0.3376, 0.5868], ["Ga", 0.3351, 0.6696, 0.5884], ["Ga", 0.3344, 0.1687, 0.5874], ["Ga", 0.4985, 0.4983, 0.5902], ["Ga", 0.6682, 0.8329, 0.5883], ["Ga", 0.5025, 0.9992, 0.5895], ["Ga", 0.6659, 0.3304, 0.5893], ["Ga", 0.8373, 0.6687, 0.5897], ["Ga", 0.8285, 0.163, 0.5896], ["N", 0.1649, 0.6679, 0.5778], ["N", 0.332, 0.9979, 0.5763], ["N", 0.1653, 0.1677, 0.5761], ["N", 0.3358, 0.5026, 0.5754], ["N", 0.5012, 0.833, 0.5755], ["N", 0.5022, 0.3354, 0.5757], ["N", 0.6687, 0.6646, 0.5765], ["N", 0.8346, 0.9997, 0.5761], ["N", 0.6654, 0.1664, 0.5756], ["N", 0.8355, 0.5002, 0.5771], ["N", 0.0001, 0.8363, 0.5771], ["N", 0.997, 0.3341, 0.5768], ["Ga", 0.1657, 0.6667, 0.5361], ["Ga", 0.3328, 0.9987, 0.5355], ["Ga", 0.166, 0.1661, 0.535], ["Ga", 0.3346, 0.5007, 0.5347], ["Ga", 0.5002, 0.8335, 0.5349], ["Ga", 0.5008, 0.334, 0.535], ["Ga", 0.667, 0.666, 0.5354], ["Ga", 0.8339, 0.0001, 0.5353], ["Ga", 0.6663, 0.1665, 0.535], ["Ga", 0.8342, 0.5, 0.5358], ["Ga", 0.0004, 0.834, 0.5358], ["Ga", 0.9987, 0.3338, 0.5356], ["N", 0.0, 0.5, 0.5219], ["N", 0.1667, 0.8333, 0.5219], ["N", 0.0, 0.0, 0.5219], ["N", 0.1667, 0.3333, 0.5219], ["N", 0.3333, 0.6667, 0.5219], ["N", 0.3333, 0.1667, 0.5219], ["N", 0.5, 0.5, 0.5219], ["N", 0.6667, 0.8333, 0.5219], ["N", 0.5, 0.0, 0.5219], ["N", 0.6667, 0.3333, 0.5219], ["N", 0.8333, 0.6667, 0.5219], ["N", 0.8333, 0.1667, 0.5219], ["Ga", 0.0, 0.5, 0.4807], ["Ga", 0.1667, 0.8333, 0.4807], ["Ga", 0.0, 0.0, 0.4807], ["Ga", 0.1667, 0.3333, 0.4807], ["Ga", 0.3333, 0.6667, 0.4807], ["Ga", 0.3333, 0.1667, 0.4807], ["Ga", 0.5, 0.5, 0.4807], ["Ga", 0.6667, 0.8333, 0.4807], ["Ga", 0.5, 0.0, 0.4807], ["Ga", 0.6667, 0.3333, 0.4807], ["Ga", 0.8333, 0.6667, 0.4807], ["Ga", 0.8333, 0.1667, 0.4807], ["N", 0.1667, 0.6667, 0.4673], ["N", 0.3333, 1.0, 0.4673], ["N", 0.1667, 0.1667, 0.4673], ["N", 0.3333, 0.5, 0.4673], ["N", 0.5, 0.8333, 0.4673], ["N", 0.5, 0.3333, 0.4673], ["N", 0.6667, 0.6667, 0.4673], ["N", 0.8333, 1.0, 0.4673], ["N", 0.6667, 0.1667, 0.4673], ["N", 0.8333, 0.5, 0.4673], ["N", 0.0, 0.8333, 0.4673], ["N", 1.0, 0.3333, 0.4673], ["Ga", 0.1667, 0.6667, 0.4261], ["Ga", 0.3333, 1.0, 0.4261], ["Ga", 0.1667, 0.1667, 0.4261], ["Ga", 0.3333, 0.5, 0.4261], ["Ga", 0.5, 0.8333, 0.4261], ["Ga", 0.5, 0.3333, 0.4261], ["Ga", 0.6667, 0.6667, 0.4261], ["Ga", 0.8333, 1.0, 0.4261], ["Ga", 0.6667, 0.1667, 0.4261], ["Ga", 0.8333, 0.5, 0.4261], ["Ga", 0.0, 0.8333, 0.4261], ["Ga", 1.0, 0.3333, 0.4261], ["N", 0.0, 0.5, 0.4127], ["N", 0.1667, 0.8333, 0.4127], ["N", 0.0, 0.0, 0.4127], ["N", 0.1667, 0.3333, 0.4127], ["N", 0.3333, 0.6667, 0.4127], ["N", 0.3333, 0.1667, 0.4127], ["N", 0.5, 0.5, 0.4127], ["N", 0.6667, 0.8333, 0.4127], ["N", 0.5, 0.0, 0.4127], ["N", 0.6667, 0.3333, 0.4127], ["N", 0.8333, 0.6667, 0.4127], ["N", 0.8333, 0.1667, 0.4127], ["Ga", 0.0, 0.5, 0.3715], ["Ga", 0.1667, 0.8333, 0.3715], ["Ga", 0.0, 0.0, 0.3715], ["Ga", 0.1667, 0.3333, 0.3715], ["Ga", 0.3333, 0.6667, 0.3715], ["Ga", 0.3333, 0.1667, 0.3715], ["Ga", 0.5, 0.5, 0.3715], ["Ga", 0.6667, 0.8333, 0.3715], ["Ga", 0.5, 0.0, 0.3715], ["Ga", 0.6667, 0.3333, 0.3715], ["Ga", 0.8333, 0.6667, 0.3715], ["Ga", 0.8333, 0.1667, 0.3715], ["N", 0.1667, 0.6667, 0.3581], ["N", 0.3333, 1.0, 0.3581], ["N", 0.1667, 0.1667, 0.3581], ["N", 0.3333, 0.5, 0.3581], ["N", 0.5, 0.8333, 0.3581], ["N", 0.5, 0.3333, 0.3581], ["N", 0.6667, 0.6667, 0.3581], ["N", 0.8333, 1.0, 0.3581], ["N", 0.6667, 0.1667, 0.3581], ["N", 0.8333, 0.5, 0.3581], ["N", 0.0, 0.8333, 0.3581], ["N", 1.0, 0.3333, 0.3581], ["H", 0.3333, 1.0, 0.3366], ["H", 0.1667, 0.1667, 0.3366], ["H", 0.3333, 0.5, 0.3366], ["H", 0.5, 0.8333, 0.3366], ["H", 0.6667, 0.6667, 0.3366], ["H", 0.6667, 0.1667, 0.3366], ["H", 0.8333, 0.5, 0.3366], ["H", 0.0, 0.8333, 0.3366], ["H", 1.0, 0.3333, 0.3366], ["Ga", 0.9968, 0.496, 0.9995], ["Ga", 0.1628, 0.8274, 0.9986], ["Ga", 0.9968, 0.998, 0.0002], ["Ga", 0.1616, 0.3303, 0.9966], ["Ga", 0.3276, 0.6632, 0.0035], ["Ga", 0.3232, 0.1597, 0.0014], ["Ga", 0.4911, 0.4924, 0.002], ["Ga", 0.6603, 0.834, 0.0], ["Ga", 0.4978, 0.0018, 0.0001], ["Ga", 0.6633, 0.3307, 0.0004], ["Ga", 0.8328, 0.6676, 0.9977], ["Ga", 0.8281, 0.1635, 0.0003], ["N", 0.1589, 0.6625, 0.0144], ["N", 0.3279, 0.995, 0.013], ["N", 0.1612, 0.1661, 0.0138], ["N", 0.3261, 0.4936, 0.0138], ["N", 0.497, 0.8346, 0.0144], ["N", 0.4945, 0.327, 0.014], ["N", 0.6625, 0.6647, 0.0119], ["N", 0.8287, 0.9966, 0.013], ["N", 0.6634, 0.1658, 0.0141], ["N", 0.8299, 0.5, 0.012], ["N", 0.9973, 0.8304, 0.013], ["N", 0.9966, 0.3299, 0.0132], ["Ga", 0.1648, 0.6662, 0.0549], ["Ga", 0.3325, 0.9988, 0.0544], ["Ga", 0.1658, 0.1675, 0.0545], ["Ga", 0.3313, 0.4979, 0.0548], ["Ga", 0.5004, 0.8342, 0.055], ["Ga", 0.4995, 0.3321, 0.0549], ["Ga", 0.667, 0.6669, 0.054], ["Ga", 0.8331, 0.9998, 0.0544], ["Ga", 0.6665, 0.1666, 0.0548], ["Ga", 0.8334, 0.5006, 0.0539], ["Ga", 0.9999, 0.8328, 0.0541], ["Ga", 0.0005, 0.3332, 0.054], ["N", 0.0, 0.5, 0.0681], ["N", 0.1667, 0.8333, 0.0681], ["N", 0.0, 0.0, 0.0681], ["N", 0.1667, 0.3333, 0.0681], ["N", 0.3333, 0.6667, 0.0681], ["N", 0.3333, 0.1667, 0.0681], ["N", 0.5, 0.5, 0.0681], ["N", 0.6667, 0.8333, 0.0681], ["N", 0.5, 0.0, 0.0681], ["N", 0.6667, 0.3333, 0.0681], ["N", 0.8333, 0.6667, 0.0681], ["N", 0.8333, 0.1667, 0.0681], ["Ga", 0.0, 0.5, 0.1092], ["Ga", 0.1667, 0.8333, 0.1092], ["Ga", 0.0, 0.0, 0.1092], ["Ga", 0.1667, 0.3333, 0.1092], ["Ga", 0.3333, 0.6667, 0.1092], ["Ga", 0.3333, 0.1667, 0.1092], ["Ga", 0.5, 0.5, 0.1092], ["Ga", 0.6667, 0.8333, 0.1092], ["Ga", 0.5, 0.0, 0.1092], ["Ga", 0.6667, 0.3333, 0.1092], ["Ga", 0.8333, 0.6667, 0.1092], ["Ga", 0.8333, 0.1667, 0.1092], ["N", 0.1667, 0.6667, 0.1227], ["N", 0.3333, 1.0, 0.1227], ["N", 0.1667, 0.1667, 0.1227], ["N", 0.3333, 0.5, 0.1227], ["N", 0.5, 0.8333, 0.1227], ["N", 0.5, 0.3333, 0.1227], ["N", 0.6667, 0.6667, 0.1227], ["N", 0.8333, 1.0, 0.1227], ["N", 0.6667, 0.1667, 0.1227], ["N", 0.8333, 0.5, 0.1227], ["N", 0.0, 0.8333, 0.1227], ["N", 1.0, 0.3333, 0.1227], ["Ga", 0.1667, 0.6667, 0.1638], ["Ga", 0.3333, 1.0, 0.1638], ["Ga", 0.1667, 0.1667, 0.1638], ["Ga", 0.3333, 0.5, 0.1638], ["Ga", 0.5, 0.8333, 0.1638], ["Ga", 0.5, 0.3333, 0.1638], ["Ga", 0.6667, 0.6667, 0.1638], ["Ga", 0.8333, 1.0, 0.1638], ["Ga", 0.6667, 0.1667, 0.1638], ["Ga", 0.8333, 0.5, 0.1638], ["Ga", 0.0, 0.8333, 0.1638], ["Ga", 1.0, 0.3333, 0.1638], ["N", 0.0, 0.5, 0.1773], ["N", 0.1667, 0.8333, 0.1773], ["N", 0.0, 0.0, 0.1773], ["N", 0.1667, 0.3333, 0.1773], ["N", 0.3333, 0.6667, 0.1773], ["N", 0.3333, 0.1667, 0.1773], ["N", 0.5, 0.5, 0.1773], ["N", 0.6667, 0.8333, 0.1773], ["N", 0.5, 0.0, 0.1773], ["N", 0.6667, 0.3333, 0.1773], ["N", 0.8333, 0.6667, 0.1773], ["N", 0.8333, 0.1667, 0.1773], ["Ga", 0.0, 0.5, 0.2184], ["Ga", 0.1667, 0.8333, 0.2184], ["Ga", 0.0, 0.0, 0.2184], ["Ga", 0.1667, 0.3333, 0.2184], ["Ga", 0.3333, 0.6667, 0.2184], ["Ga", 0.3333, 0.1667, 0.2184], ["Ga", 0.5, 0.5, 0.2184], ["Ga", 0.6667, 0.8333, 0.2184], ["Ga", 0.5, 0.0, 0.2184], ["Ga", 0.6667, 0.3333, 0.2184], ["Ga", 0.8333, 0.6667, 0.2184], ["Ga", 0.8333, 0.1667, 0.2184], ["N", 0.1667, 0.6667, 0.2319], ["N", 0.3333, 1.0, 0.2319], ["N", 0.1667, 0.1667, 0.2319], ["N", 0.3333, 0.5, 0.2319], ["N", 0.5, 0.8333, 0.2319], ["N", 0.5, 0.3333, 0.2319], ["N", 0.6667, 0.6667, 0.2319], ["N", 0.8333, 1.0, 0.2319], ["N", 0.6667, 0.1667, 0.2319], ["N", 0.8333, 0.5, 0.2319], ["N", 0.0, 0.8333, 0.2319], ["N", 1.0, 0.3333, 0.2319], ["H", 0.3333, 1.0, 0.2533], ["H", 0.1667, 0.1667, 0.2533], ["H", 0.3333, 0.5, 0.2533], ["H", 0.5, 0.8333, 0.2533], ["H", 0.6667, 0.6667, 0.2533], ["H", 0.6667, 0.1667, 0.2533], ["H", 0.8333, 0.5, 0.2533], ["H", 0.0, 0.8333, 0.2533], ["H", 1.0, 0.3333, 0.2533], ["O", 0.1734, 0.3542, 0.6263], ["O", 0.9095, 0.111, 0.7275], ["O", 0.9454, 0.1966, 0.6709], ["O", 0.2464, 0.3424, 0.872], ["O", 0.0112, 0.9981, 0.9619], ["Ga", 0.6766, 0.5063, 0.6402], ["O", 0.2228, 0.263, 0.7386], ["O", 0.4952, 0.9931, 0.6277], ["O", 0.5994, 0.5001, 0.8409], ["O", 0.2271, 0.12, 0.7832], ["O", 0.2992, 0.7905, 0.7057], ["Ga", 0.4475, 0.7092, 0.8109], ["N", 0.1583, 0.8542, 0.6329], ["O", 0.7326, 0.6987, 0.7389], ["Ga", 0.0641, 0.1932, 0.6453], ["O", 0.6683, 0.0977, 0.686], ["Y", 0.7511, 0.9679, 0.6613], ["Ga", 0.9216, 0.4269, 0.7399], ["Ga", 0.473, 0.8312, 0.9491], ["O", 0.8999, 0.7617, 0.8582], ["Ga", 0.6397, 0.3417, 0.7538], ["O", 0.5929, 0.3648, 0.79], ["O", 0.4984, 0.5917, 0.7867], ["O", 0.3284, 0.6765, 0.9658], ["O", 0.0131, 0.7222, 0.6876], ["O", 0.486, 0.2802, 0.9117], ["O", 0.6028, 0.9733, 0.7365], ["O", 0.7595, 0.2555, 0.7544], ["Ga", 0.15, 0.1593, 0.9436], ["Y", 0.0882, 0.3028, 0.7071], ["O", 0.0652, 0.6912, 0.7531], ["O", 0.6569, 0.8193, 0.6268], ["Y", 0.0261, 0.0758, 0.7605], ["Ga", 0.9497, 0.3459, 0.874], ["O", 0.4843, 0.469, 0.9626], ["Y", 0.5969, 0.7744, 0.7536], ["Y", 0.6683, 0.1787, 0.9316], ["O", 0.1038, 0.7873, 0.8156], ["O", 0.1962, 0.3859, 0.8146], ["Ga", 0.2501, 0.4885, 0.8505], ["O", 0.0005, 0.0205, 0.6304], ["O", 0.8509, 0.6558, 0.6307], ["N", 0.5066, 0.5, 0.6306], ["Y", 0.1677, 0.6447, 0.9342], ["Y", 0.6846, 0.724, 0.8616], ["O", 0.6327, 0.8272, 0.9603], ["O", 0.5284, 0.7417, 0.6786], ["O", 0.851, 0.4242, 0.8574], ["O", 0.1213, 0.0746, 0.8407], ["Y", 0.657, 0.3243, 0.8349], ["Y", 0.9419, 0.8586, 0.8159], ["Ga", 0.3457, 0.0011, 0.6389], ["Ga", 0.4775, 0.3099, 0.9492], ["Ga", 0.9816, 0.313, 0.9463], ["O", 0.6389, 0.1341, 0.8183], ["Y", 0.4593, 0.3988, 0.8777], ["O", 0.3122, 0.1635, 0.9617], ["O", 0.5652, 0.8746, 0.7922], ["O", 0.94, 0.0869, 0.8003], ["Ga", 0.1934, 0.7604, 0.7856], ["O", 0.8091, 0.628, 0.7971], ["N", 0.4859, 0.1874, 0.7378], ["Ga", 0.3071, 0.1486, 0.748], ["O", 0.8889, 0.344, 0.7045], ["O", 0.3379, 0.9434, 0.7833], ["Ga", 0.3638, 0.6638, 0.7003], ["N", 0.1386, 0.0733, 0.9078], ["O", 0.6376, 0.3153, 0.9614], ["O", 0.7329, 0.8163, 0.8199], ["Ga", 0.1414, 0.7889, 0.7199], ["Ga", 0.0904, 0.1514, 0.8782], ["Ga", 0.0734, 0.2078, 0.8258], ["O", 0.2909, 0.9022, 0.8593], ["O", 0.6662, 0.9108, 0.8683], ["Y", 0.0158, 0.8432, 0.9335], ["O", 0.4386, 0.2056, 0.8537], ["Y", 0.4586, 0.0188, 0.7065], ["O", 0.2314, 0.5044, 0.681], ["O", 0.1525, 0.8069, 0.9598], ["O", 0.676, 0.3443, 0.6287], ["Y", 0.0426, 0.6801, 0.8604], ["O", 0.3657, 0.0813, 0.674], ["N", 0.01, 0.5051, 0.635], ["O", 0.3408, 0.6528, 0.6279], ["O", 0.2774, 0.6534, 0.7899], ["O", 0.1853, 0.1999, 0.6748], ["N", 0.146, 0.3168, 0.9561], ["Y", 0.4503, 0.8455, 0.8758], ["Y", 0.6353, 0.6511, 0.9418], ["Y", 0.7843, 0.6627, 0.6984], ["O", 0.8945, 0.3047, 0.9116], ["Y", 0.752, 0.0225, 0.8304], ["O", 0.9626, 0.8686, 0.7681], ["Ga", 0.5052, 0.6644, 0.6429], ["O", 0.8175, 0.1709, 0.9617], ["O", 0.8088, 0.1463, 0.6275], ["Ga", 0.7655, 0.1441, 0.722], ["Y", 0.2679, 0.4657, 0.7695], ["O", 0.8038, 0.5062, 0.7398], ["O", 0.1891, 0.9768, 0.7204], ["O", 0.5979, 0.5954, 0.8993], ["O", 0.3397, 0.1639, 0.6258], ["Ga", 0.1794, 0.5115, 0.6444], ["Ga", 0.8716, 0.6812, 0.7613], ["Y", 0.4056, 0.2957, 0.6628], ["Y", 0.2886, 0.035, 0.8224], ["O", 0.0816, 0.4248, 0.7464], ["Ga", 0.6202, 0.5423, 0.8031], ["O", 0.3886, 0.7513, 0.9156], ["O", 0.1207, 0.5192, 0.8692], ["Y", 0.8091, 0.2924, 0.6587], ["O", 0.6392, 0.464, 0.678], ["O", 0.8654, 0.8701, 0.6806], ["O", 0.403, 0.619, 0.7344], ["O", 0.0022, 0.4823, 0.9604], ["N", 0.9586, 0.1897, 0.858], ["O", 0.5089, 0.0033, 0.9608], ["Ga", 0.0265, 0.6776, 0.6469], ["O", 0.0844, 0.7357, 0.9043], ["Y", 0.0902, 0.963, 0.6727], ["Y", 0.5577, 0.0559, 0.7765], ["Y", 0.344, 0.0645, 0.8922], ["O", 0.5235, 0.0446, 0.9002], ["O", 0.8307, 0.6874, 0.9582], ["N", 0.4236, 0.6534, 0.8478]]}, "structure_after_r2scan": {"lattice_angstrom": [[9.567, 5.524, 0.0], [-9.567, 5.524, 0.0], [0.0, 0.0, 47.559]], "sites_fractional": [["Ga", 0.0022, 0.5015, 0.593], ["Ga", 0.1678, 0.839, 0.5922], ["Ga", 0.0026, 0.0048, 0.5914], ["Ga", 0.1708, 0.3397, 0.587], ["Ga", 0.3384, 0.672, 0.5887], ["Ga", 0.3373, 0.1705, 0.5879], ["Ga", 0.5008, 0.5001, 0.5907], ["Ga", 0.6712, 0.8349, 0.5887], ["Ga", 0.5052, 0.0007, 0.5896], ["Ga", 0.6683, 0.3321, 0.5899], ["Ga", 0.8399, 0.671, 0.59], ["Ga", 0.8309, 0.165, 0.5899], ["N", 0.1678, 0.67, 0.578], ["N", 0.3346, 0.0001, 0.5764], ["N", 0.1682, 0.1698, 0.5764], ["N", 0.3385, 0.5048, 0.5755], ["N", 0.5045, 0.8349, 0.5756], ["N", 0.5046, 0.3372, 0.5761], ["N", 0.6712, 0.6664, 0.5767], ["N", 0.8372, 0.0018, 0.5763], ["N", 0.6676, 0.1685, 0.5758], ["N", 0.8379, 0.5021, 0.5774], ["N", 0.0025, 0.8387, 0.5774], ["N", 0.9996, 0.3359, 0.577], ["Ga", 0.1661, 0.6671, 0.5362], ["Ga", 0.3332, 0.9991, 0.5355], ["Ga", 0.1663, 0.1663, 0.5352], ["Ga", 0.3348, 0.501, 0.5348], ["Ga", 0.5006, 0.8338, 0.535], ["Ga", 0.5012, 0.3344, 0.5352], ["Ga", 0.6673, 0.6662, 0.5356], ["Ga", 0.8342, 0.0004, 0.5354], ["Ga", 0.6665, 0.1669, 0.5352], ["Ga", 0.8343, 0.5002, 0.536], ["Ga", 0.0005, 0.8343, 0.5359], ["Ga", 0.999, 0.3341, 0.5357], ["N", 0.0, 0.5, 0.5219], ["N", 0.1667, 0.8333, 0.5219], ["N", 0.0, 0.0, 0.5219], ["N", 0.1667, 0.3333, 0.5219], ["N", 0.3333, 0.6667, 0.5219], ["N", 0.3333, 0.1667, 0.5219], ["N", 0.5, 0.5, 0.5219], ["N", 0.6667, 0.8333, 0.5219], ["N", 0.5, 0.0, 0.5219], ["N", 0.6667, 0.3333, 0.5219], ["N", 0.8333, 0.6667, 0.5219], ["N", 0.8333, 0.1667, 0.5219], ["Ga", 0.0, 0.5, 0.4807], ["Ga", 0.1667, 0.8333, 0.4807], ["Ga", 0.0, 0.0, 0.4807], ["Ga", 0.1667, 0.3333, 0.4807], ["Ga", 0.3333, 0.6667, 0.4807], ["Ga", 0.3333, 0.1667, 0.4807], ["Ga", 0.5, 0.5, 0.4807], ["Ga", 0.6667, 0.8333, 0.4807], ["Ga", 0.5, 0.0, 0.4807], ["Ga", 0.6667, 0.3333, 0.4807], ["Ga", 0.8333, 0.6667, 0.4807], ["Ga", 0.8333, 0.1667, 0.4807], ["N", 0.1667, 0.6667, 0.4673], ["N", 0.3333, 1.0, 0.4673], ["N", 0.1667, 0.1667, 0.4673], ["N", 0.3333, 0.5, 0.4673], ["N", 0.5, 0.8333, 0.4673], ["N", 0.5, 0.3333, 0.4673], ["N", 0.6667, 0.6667, 0.4673], ["N", 0.8333, 1.0, 0.4673], ["N", 0.6667, 0.1667, 0.4673], ["N", 0.8333, 0.5, 0.4673], ["N", 0.0, 0.8333, 0.4673], ["N", 1.0, 0.3333, 0.4673], ["Ga", 0.1667, 0.6667, 0.4261], ["Ga", 0.3333, 1.0, 0.4261], ["Ga", 0.1667, 0.1667, 0.4261], ["Ga", 0.3333, 0.5, 0.4261], ["Ga", 0.5, 0.8333, 0.4261], ["Ga", 0.5, 0.3333, 0.4261], ["Ga", 0.6667, 0.6667, 0.4261], ["Ga", 0.8333, 1.0, 0.4261], ["Ga", 0.6667, 0.1667, 0.4261], ["Ga", 0.8333, 0.5, 0.4261], ["Ga", 0.0, 0.8333, 0.4261], ["Ga", 1.0, 0.3333, 0.4261], ["N", 0.0, 0.5, 0.4127], ["N", 0.1667, 0.8333, 0.4127], ["N", 0.0, 0.0, 0.4127], ["N", 0.1667, 0.3333, 0.4127], ["N", 0.3333, 0.6667, 0.4127], ["N", 0.3333, 0.1667, 0.4127], ["N", 0.5, 0.5, 0.4127], ["N", 0.6667, 0.8333, 0.4127], ["N", 0.5, 0.0, 0.4127], ["N", 0.6667, 0.3333, 0.4127], ["N", 0.8333, 0.6667, 0.4127], ["N", 0.8333, 0.1667, 0.4127], ["Ga", 0.0, 0.5, 0.3715], ["Ga", 0.1667, 0.8333, 0.3715], ["Ga", 0.0, 0.0, 0.3715], ["Ga", 0.1667, 0.3333, 0.3715], ["Ga", 0.3333, 0.6667, 0.3715], ["Ga", 0.3333, 0.1667, 0.3715], ["Ga", 0.5, 0.5, 0.3715], ["Ga", 0.6667, 0.8333, 0.3715], ["Ga", 0.5, 0.0, 0.3715], ["Ga", 0.6667, 0.3333, 0.3715], ["Ga", 0.8333, 0.6667, 0.3715], ["Ga", 0.8333, 0.1667, 0.3715], ["N", 0.1667, 0.6667, 0.3581], ["N", 0.3333, 1.0, 0.3581], ["N", 0.1667, 0.1667, 0.3581], ["N", 0.3333, 0.5, 0.3581], ["N", 0.5, 0.8333, 0.3581], ["N", 0.5, 0.3333, 0.3581], ["N", 0.6667, 0.6667, 0.3581], ["N", 0.8333, 1.0, 0.3581], ["N", 0.6667, 0.1667, 0.3581], ["N", 0.8333, 0.5, 0.3581], ["N", 0.0, 0.8333, 0.3581], ["N", 1.0, 0.3333, 0.3581], ["H", 0.3333, 1.0, 0.3366], ["H", 0.1667, 0.1667, 0.3366], ["H", 0.3333, 0.5, 0.3366], ["H", 0.5, 0.8333, 0.3366], ["H", 0.6667, 0.6667, 0.3366], ["H", 0.6667, 0.1667, 0.3366], ["H", 0.8333, 0.5, 0.3366], ["H", 0.0, 0.8333, 0.3366], ["H", 1.0, 0.3333, 0.3366], ["Ga", 0.9992, 0.4969, 0.9993], ["Ga", 0.1646, 0.8278, 0.9987], ["Ga", 0.999, 0.9982, 0.0001], ["Ga", 0.1628, 0.3301, 0.9967], ["Ga", 0.33, 0.6646, 0.0035], ["Ga", 0.3256, 0.161, 0.0015], ["Ga", 0.4935, 0.4932, 0.0018], ["Ga", 0.6627, 0.8345, 0.0003], ["Ga", 0.5001, 0.0024, 0.0001], ["Ga", 0.6651, 0.3311, 0.0006], ["Ga", 0.8343, 0.6683, 0.9977], ["Ga", 0.83, 0.1647, 0.0002], ["N", 0.1611, 0.6631, 0.0144], ["N", 0.3301, 0.996, 0.0129], ["N", 0.163, 0.1664, 0.0138], ["N", 0.3283, 0.4945, 0.0136], ["N", 0.4993, 0.8356, 0.0145], ["N", 0.4964, 0.3281, 0.0141], ["N", 0.6643, 0.6651, 0.0121], ["N", 0.8312, 0.9978, 0.0129], ["N", 0.6653, 0.1663, 0.0142], ["N", 0.8322, 0.5008, 0.0119], ["N", 0.9989, 0.8307, 0.013], ["N", 0.9984, 0.3308, 0.0133], ["Ga", 0.165, 0.6664, 0.0548], ["Ga", 0.3327, 0.9989, 0.0542], ["Ga", 0.1659, 0.1675, 0.0544], ["Ga", 0.3315, 0.4979, 0.0546], ["Ga", 0.5005, 0.8344, 0.055], ["Ga", 0.4996, 0.3323, 0.0549], ["Ga", 0.6672, 0.6669, 0.0539], ["Ga", 0.8334, 0.0, 0.0543], ["Ga", 0.6666, 0.1666, 0.0547], ["Ga", 0.8338, 0.5008, 0.0537], ["Ga", 0.0, 0.8328, 0.054], ["Ga", 0.0006, 0.3333, 0.054], ["N", 0.0, 0.5, 0.0681], ["N", 0.1667, 0.8333, 0.0681], ["N", 0.0, 0.0, 0.0681], ["N", 0.1667, 0.3333, 0.0681], ["N", 0.3333, 0.6667, 0.0681], ["N", 0.3333, 0.1667, 0.0681], ["N", 0.5, 0.5, 0.0681], ["N", 0.6667, 0.8333, 0.0681], ["N", 0.5, 0.0, 0.0681], ["N", 0.6667, 0.3333, 0.0681], ["N", 0.8333, 0.6667, 0.0681], ["N", 0.8333, 0.1667, 0.0681], ["Ga", 0.0, 0.5, 0.1092], ["Ga", 0.1667, 0.8333, 0.1092], ["Ga", 0.0, 0.0, 0.1092], ["Ga", 0.1667, 0.3333, 0.1092], ["Ga", 0.3333, 0.6667, 0.1092], ["Ga", 0.3333, 0.1667, 0.1092], ["Ga", 0.5, 0.5, 0.1092], ["Ga", 0.6667, 0.8333, 0.1092], ["Ga", 0.5, 0.0, 0.1092], ["Ga", 0.6667, 0.3333, 0.1092], ["Ga", 0.8333, 0.6667, 0.1092], ["Ga", 0.8333, 0.1667, 0.1092], ["N", 0.1667, 0.6667, 0.1227], ["N", 0.3333, 1.0, 0.1227], ["N", 0.1667, 0.1667, 0.1227], ["N", 0.3333, 0.5, 0.1227], ["N", 0.5, 0.8333, 0.1227], ["N", 0.5, 0.3333, 0.1227], ["N", 0.6667, 0.6667, 0.1227], ["N", 0.8333, 1.0, 0.1227], ["N", 0.6667, 0.1667, 0.1227], ["N", 0.8333, 0.5, 0.1227], ["N", 0.0, 0.8333, 0.1227], ["N", 1.0, 0.3333, 0.1227], ["Ga", 0.1667, 0.6667, 0.1638], ["Ga", 0.3333, 1.0, 0.1638], ["Ga", 0.1667, 0.1667, 0.1638], ["Ga", 0.3333, 0.5, 0.1638], ["Ga", 0.5, 0.8333, 0.1638], ["Ga", 0.5, 0.3333, 0.1638], ["Ga", 0.6667, 0.6667, 0.1638], ["Ga", 0.8333, 1.0, 0.1638], ["Ga", 0.6667, 0.1667, 0.1638], ["Ga", 0.8333, 0.5, 0.1638], ["Ga", 0.0, 0.8333, 0.1638], ["Ga", 1.0, 0.3333, 0.1638], ["N", 0.0, 0.5, 0.1773], ["N", 0.1667, 0.8333, 0.1773], ["N", 0.0, 0.0, 0.1773], ["N", 0.1667, 0.3333, 0.1773], ["N", 0.3333, 0.6667, 0.1773], ["N", 0.3333, 0.1667, 0.1773], ["N", 0.5, 0.5, 0.1773], ["N", 0.6667, 0.8333, 0.1773], ["N", 0.5, 0.0, 0.1773], ["N", 0.6667, 0.3333, 0.1773], ["N", 0.8333, 0.6667, 0.1773], ["N", 0.8333, 0.1667, 0.1773], ["Ga", 0.0, 0.5, 0.2184], ["Ga", 0.1667, 0.8333, 0.2184], ["Ga", 0.0, 0.0, 0.2184], ["Ga", 0.1667, 0.3333, 0.2184], ["Ga", 0.3333, 0.6667, 0.2184], ["Ga", 0.3333, 0.1667, 0.2184], ["Ga", 0.5, 0.5, 0.2184], ["Ga", 0.6667, 0.8333, 0.2184], ["Ga", 0.5, 0.0, 0.2184], ["Ga", 0.6667, 0.3333, 0.2184], ["Ga", 0.8333, 0.6667, 0.2184], ["Ga", 0.8333, 0.1667, 0.2184], ["N", 0.1667, 0.6667, 0.2319], ["N", 0.3333, 1.0, 0.2319], ["N", 0.1667, 0.1667, 0.2319], ["N", 0.3333, 0.5, 0.2319], ["N", 0.5, 0.8333, 0.2319], ["N", 0.5, 0.3333, 0.2319], ["N", 0.6667, 0.6667, 0.2319], ["N", 0.8333, 1.0, 0.2319], ["N", 0.6667, 0.1667, 0.2319], ["N", 0.8333, 0.5, 0.2319], ["N", 0.0, 0.8333, 0.2319], ["N", 1.0, 0.3333, 0.2319], ["H", 0.3333, 1.0, 0.2533], ["H", 0.1667, 0.1667, 0.2533], ["H", 0.3333, 0.5, 0.2533], ["H", 0.5, 0.8333, 0.2533], ["H", 0.6667, 0.6667, 0.2533], ["H", 0.6667, 0.1667, 0.2533], ["H", 0.8333, 0.5, 0.2533], ["H", 0.0, 0.8333, 0.2533], ["H", 1.0, 0.3333, 0.2533], ["O", 0.1817, 0.3605, 0.6264], ["O", 0.9235, 0.1177, 0.7279], ["O", 0.9593, 0.2053, 0.6706], ["O", 0.2617, 0.3471, 0.8729], ["O", 0.0173, 0.9971, 0.9619], ["Ga", 0.6828, 0.5105, 0.6403], ["O", 0.2344, 0.2682, 0.7389], ["O", 0.4985, 0.9924, 0.6278], ["O", 0.6119, 0.5004, 0.8401], ["O", 0.2402, 0.12, 0.7824], ["O", 0.3103, 0.7961, 0.7065], ["Ga", 0.4626, 0.7104, 0.8109], ["N", 0.1632, 0.8573, 0.6332], ["O", 0.742, 0.7015, 0.7389], ["Ga", 0.0804, 0.2004, 0.6459], ["O", 0.6832, 0.1026, 0.6861], ["Y", 0.7675, 0.9768, 0.6606], ["Ga", 0.9358, 0.4347, 0.7394], ["Ga", 0.4811, 0.8354, 0.9488], ["O", 0.9141, 0.7614, 0.8583], ["Ga", 0.6508, 0.3434, 0.7523], ["O", 0.6031, 0.3629, 0.7888], ["O", 0.5111, 0.5936, 0.7864], ["O", 0.3346, 0.6829, 0.9659], ["O", 0.0217, 0.7263, 0.6878], ["O", 0.495, 0.2778, 0.9117], ["O", 0.6165, 0.9771, 0.7364], ["O", 0.7725, 0.2613, 0.7539], ["Ga", 0.1542, 0.1594, 0.9435], ["Y", 0.1003, 0.3085, 0.7075], ["O", 0.0778, 0.6927, 0.753], ["O", 0.6649, 0.8229, 0.6272], ["Y", 0.0385, 0.0757, 0.7601], ["Ga", 0.9617, 0.3468, 0.8735], ["O", 0.4925, 0.4717, 0.9624], ["Y", 0.6058, 0.7762, 0.7532], ["Y", 0.6733, 0.1832, 0.931], ["O", 0.1199, 0.7911, 0.8152], ["O", 0.2114, 0.3881, 0.8148], ["Ga", 0.2633, 0.4907, 0.8505], ["O", 0.0059, 0.0263, 0.6308], ["O", 0.8566, 0.6604, 0.631], ["N", 0.5126, 0.504, 0.6313], ["Y", 0.1768, 0.6462, 0.9338], ["Y", 0.6977, 0.724, 0.8612], ["O", 0.6378, 0.8277, 0.9607], ["O", 0.5363, 0.7441, 0.6791], ["O", 0.8595, 0.4193, 0.8569], ["O", 0.1359, 0.0762, 0.8404], ["Y", 0.6704, 0.3258, 0.8338], ["Y", 0.9552, 0.8587, 0.8158], ["Ga", 0.35, 0.0021, 0.6389], ["Ga", 0.4819, 0.3104, 0.9488], ["Ga", 0.9858, 0.3149, 0.946], ["O", 0.652, 0.1348, 0.8183], ["Y", 0.4737, 0.3986, 0.8769], ["O", 0.317, 0.1669, 0.962], ["O", 0.5804, 0.8771, 0.7922], ["O", 0.954, 0.088, 0.8], ["Ga", 0.2083, 0.7625, 0.7852], ["O", 0.8204, 0.6264, 0.7969], ["N", 0.4965, 0.19, 0.7363], ["Ga", 0.3189, 0.1522, 0.7469], ["O", 0.9029, 0.3503, 0.7043], ["O", 0.3533, 0.9457, 0.783], ["Ga", 0.3717, 0.6671, 0.7005], ["N", 0.1466, 0.0742, 0.908], ["O", 0.6403, 0.3143, 0.9619], ["O", 0.7482, 0.8198, 0.8202], ["Ga", 0.1512, 0.7933, 0.72], ["Ga", 0.105, 0.1553, 0.878], ["Ga", 0.0872, 0.2089, 0.8254], ["O", 0.3006, 0.9008, 0.859], ["O", 0.6795, 0.9118, 0.8685], ["Y", 0.0216, 0.8427, 0.9332], ["O", 0.4522, 0.205, 0.8534], ["Y", 0.4739, 0.0216, 0.7059], ["O", 0.2364, 0.5101, 0.6812], ["O", 0.1553, 0.8057, 0.9601], ["O", 0.6795, 0.3467, 0.6294], ["Y", 0.0645, 0.6889, 0.8602], ["O", 0.3719, 0.0799, 0.6743], ["N", 0.0168, 0.5097, 0.6353], ["O", 0.348, 0.6586, 0.6281], ["O", 0.2922, 0.6561, 0.7901], ["O", 0.1985, 0.2055, 0.6754], ["N", 0.1475, 0.3149, 0.9564], ["Y", 0.4627, 0.846, 0.8757], ["Y", 0.6388, 0.6531, 0.9409], ["Y", 0.7934, 0.6689, 0.6984], ["O", 0.9018, 0.3068, 0.9111], ["Y", 0.7665, 0.025, 0.8305], ["O", 0.9733, 0.8685, 0.7684], ["Ga", 0.5121, 0.6694, 0.6431], ["O", 0.8208, 0.1754, 0.9618], ["O", 0.8119, 0.1499, 0.6277], ["Ga", 0.7793, 0.1493, 0.722], ["Y", 0.2788, 0.4669, 0.7696], ["O", 0.8153, 0.5107, 0.7391], ["O", 0.1925, 0.9793, 0.7207], ["O", 0.6118, 0.5937, 0.8988], ["O", 0.3448, 0.1655, 0.6262], ["Ga", 0.1865, 0.5167, 0.6445], ["Ga", 0.8813, 0.6823, 0.7611], ["Y", 0.4188, 0.2967, 0.6633], ["Y", 0.3024, 0.0376, 0.8216], ["O", 0.0935, 0.4294, 0.7467], ["Ga", 0.6307, 0.5398, 0.8021], ["O", 0.4005, 0.7485, 0.9154], ["O", 0.1331, 0.5213, 0.8694], ["Y", 0.8216, 0.2989, 0.6588], ["O", 0.649, 0.4694, 0.6783], ["O", 0.8774, 0.8786, 0.6816], ["O", 0.4114, 0.6203, 0.7344], ["O", 0.0105, 0.4859, 0.9605], ["N", 0.9735, 0.1922, 0.8578], ["O", 0.5151, 0.006, 0.9609], ["Ga", 0.0316, 0.6813, 0.647], ["O", 0.1023, 0.745, 0.9044], ["Y", 0.1007, 0.9675, 0.6736], ["Y", 0.5725, 0.0581, 0.7765], ["Y", 0.3506, 0.0626, 0.8916], ["O", 0.5267, 0.0389, 0.9011], ["O", 0.8329, 0.6894, 0.9582], ["N", 0.4375, 0.6552, 0.8478]]}, "definitions": "The barrier for holes is the channel's valence edge less the insulator's, and that for electrons is the insulator's conduction edge less the channel's. By our own rule, the glass's valence edge passes over one filled level for every 20 anions, which in oxides usually puts it 0.2 to 0.7 eV under the highest, and with nitrogen can put it further. Its conduction edge passes over up to as many empty levels that are spread over fewer than ten atoms.", "run_times": ["r²SCAN and HSE06 on the channel's crystal (4 atoms): 11 s on 16 vCPUs (Intel Xeon).", "melt, quench and vibrations of the glass with PET-MAD, 6 runs (112 atoms): 2,056 to 2,208 s each on 4 vCPUs (AMD EPYC).", "r²SCAN relaxation of the glass in the DFT code, 6 runs (112 atoms): 217 to 766 s each on 16 vCPUs (Intel Xeon).", "levels of the glass in the DFT code, once with HSE06 and twice with dielectric-dependent PBE0, 6 runs (112 atoms): 439 to 732 s each on 16 vCPUs (Intel Xeon).", "melt and quench of the insulator on the channel with PET-MAD, 10 runs (293 atoms): 1,426 to 2,333 s each on 16 vCPUs (AMD EPYC).", "r²SCAN relaxation of the stack in the DFT code, 10 runs (383 atoms): 389 to 829 s each on 16 vCPUs (Intel Xeon)."]}